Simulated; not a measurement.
{"material": "RuO₂ on AlGaN₂(10-10)", "family": "contacts to nitride semiconductors", "design": {"semiconductor": "AlGaN2", "face": "(10-10)", "contact": "RuO2"}, "name": "RuO₂ on AlGaN₂(10-10)", "semiconductor": "AlGaN2", "semiconductor_face": "(10-10)", "contact": "RuO2", "contact_structure": "rutile type", "contact_space_group": "P4_2/mnm", "spin": "none, so any magnetic order is left out", "terminating_element": null, "segregated_element": null, "method": "Periodic cells of alternating semiconductor and contact, each with two interfaces and its own orientation of the contact, which takes the strain. The learned potential PET-MAD chose each cell's endings and arrangement. Our DFT code then relaxed all but the semiconductor's middle in r²SCAN (PAW, 480 eV). A barrier joins r²SCAN's Fermi level to the bulk's HSE06 band edges through the electrostatic potential in that middle, with spin–orbit coupling in the valence edge. It is the named face's, and the interface energy is the mean of that face's and the opposite one's. The interface energy is against the bulk semiconductor and the strained contact, whose strain energy is the learned potential's, at the chemical potentials given, which are in the middle of any range that is left free, and against the pure element for any added atoms. That with no reservoir has each cell at the potentials that favour it least, of those that the two crystals allow with the difference between the two mixed elements held as given. A relaxation has settled once its forces are under 0.12 eV/Å and the next step promises under 0.03 eV, or once they are under 0.35 eV/Å and two steps have gained under 0.03 eV.", "check_against_measurements": {"summary": "This method failed its comparison with measurements on such contacts. Against published electron barriers of 13 contacts on GaN and AlN, it was 1.16 eV off (root mean square), though studies of n-type and p-type layers differ by more than that among themselves. Within one study, the difference between two contacts was 1.00 eV off, which is worse than the 0.42 eV of predicting none. AlGaN₂, BN, most compounds and interface energies are unchecked. That comparison came before the search was made to favour stoichiometric faces, and a rerun of most of its cases was still worse than predicting none. The calculated gaps of GaN and AlN are 3.15 and 5.61 eV, against a measured 3.43 (Liu et al., MRS Proceedings) and 6.02 (Physical Review B 82, 075208, 2010). So these values are this method's, and aren't known to be a real contact's.", "properties": {}}, "notes": ["this face is nonpolar, but the ordered crystal's two sides differ, so the barrier is one side's, and is rough, as the potential's slope in the semiconductor's middle is followed in a straight line to the face", "every interface is clean and at 0 K; the search lets the outer 3 to 4 Å of each crystal mix, which for a reactive metal can take up most or all of the contact, as that may be only 11 Å thick", "the search is short and can miss the lowest arrangement, and the barriers have no image lowering or band bending", "the k-mesh is shifted to leave out the zone's centre, so states at a band's very edge aren't sampled; a negative barrier means that the Fermi level lies in the band, and its size is rough", "VASP supplied the band edges' small steps from the k-mesh to the true extrema, and the spin–orbit shift", "the two mixed elements' chemical potentials differ as the energies of formation of AlN and GaN do, or as nearly as the contact allows", "in choosing the cells, any more or less N than a stoichiometric face has was priced at whichever end of the semiconductor's range of chemical potentials favours it least", "AlGaN₂ is an ordered crystal, which stands for the alloy with equal parts"], "caution": "Some of these results are doubtful; see the notes after them.", "electron_barrier_eV": 2.41, "hole_barrier_eV": 1.77, "hse06_band_gap_eV": 4.18, "interface_energy_J_per_m2": -0.58, "interface_energy_with_no_reservoir_J_per_m2": 0.79, "values_are": "means over the cells", "cells_without_a_result": 0, "barrier_standard_error_eV": 0.18, "barrier_standard_error_is": "from these cells' scatter", "chemical_potentials_against_the_elements_eV": {"Al": -2.6, "Ga": -0.65, "N": -0.65, "Ru": -1.77, "O": -0.89}, "cells": [{"contact_face": "(101)", "contact_strains_percent": [5.3, -6.5], "area_angstrom2": 48.1, "formula": "Al27Ga28N50O41Ru16", "electron_barrier_eV": 2.73, "hole_barrier_eV": 1.45, "interface_energy_J_per_m2": -0.93, "rough_electron_barrier_at_the_opposite_face_eV": 1.95, "k_mesh": [6, 4, 1], "largest_force_eV_per_angstrom": 0.043, "relaxation_settled": true, "thickest_mixed_layer_angstrom": 1.6, "contact_atoms": 57, "contact_atoms_over_3.6_angstrom_from_the_semiconductors": 32, "structure_from_the_learned_potential": {"lattice_angstrom": [[0.0, 5.098, 0.0], [-9.436, 0.0, 0.0], [-2.764, -1.129, 36.606]], "species": ["O", "O", "O", "O", "Ru", "Ru", "Ru", "Ru", "O", "O", "O", "O", "O", "O", "Ga", "Al", "N", "Al", "Al", "O", "O", "N", "N", "N", "Ga", "Ga", "Ga", "Al", "Al", "Al", "N", "N", "N", "N", "N", "N", "Ga", "Ga", "Ga", "Al", "N", "Al", "N", "Al", "N", "Ga", "N", "Ga", "N", "Ga", "N", "Al", "N", "Al", "N", "Al", "N", "Ga", "N", "Ga", "N", "Ga", "N", "Al", "N", "Al", "N", "Al", "N", "Ga", "N", "Ga", "N", "Ga", "N", "Al", "N", "Al", "N", "Al", "N", "Ga", "N", "Ga", "N", "Ga", "N", "Al", "N", "Al", "N", "Al", "N", "Ga", "N", "Ga", "N", "Ga", "N", "Al", "Al", "N", "N", "Al", "N", "N", "Ga", "N", "Ga", "N", "Ga", "Al", "N", "Al", "N", "Al", "N", "O", "O", "N", "Ga", "Ga", "Ga", "O", "O", "O", "O", "O", "O", "O", "Ru", "Ru", "Ru", "Ru", "O", "O", "O", "O", "O", "O", "O", "O", "Ru", "Ru", "Ru", "Ru", "O", "O", "O", "O", "O", "O", "O", "O", "Ru", "Ru", "Ru", "Ru", "O", "O", "O", "O"], "cartesian_positions_angstrom": [[-7.669, 3.224, -15.426], [-2.344, 0.757, -15.399], [-2.99, 3.251, -15.386], [-7.013, 0.662, -15.382], [-8.508, 1.663, -14.74], [-1.546, 4.228, -14.707], [-6.138, 4.172, -14.596], [-3.899, 1.583, -14.544], [-0.59, 2.681, -14.095], [-5.302, 2.636, -13.98], [-4.706, 5.132, -13.844], [-0.192, 0.234, -13.384], [-7.113, 4.696, -12.863], [-2.81, 1.148, -12.794], [-1.051, 1.714, -12.57], [-8.718, 4.602, -12.034], [-0.01, 2.984, -11.438], [-3.13, 0.137, -11.333], [-6.252, 4.902, -11.32], [-3.131, 3.427, -11.176], [-6.258, 3.12, -11.05], [-4.75, 0.573, -10.509], [-7.848, 0.405, -10.513], [-1.668, 0.759, -10.406], [-7.916, 2.315, -10.43], [-4.643, 2.498, -10.413], [-1.557, 2.678, -10.273], [-7.892, 5.027, -8.672], [-1.564, 0.093, -8.645], [-4.712, 5.095, -8.63], [-7.88, 3.129, -8.665], [-4.695, 3.2, -8.625], [-1.562, 3.301, -8.524], [-6.306, 0.545, -7.76], [-9.42, 0.585, -7.724], [-3.159, 0.608, -7.716], [-6.292, 2.515, -7.735], [-3.144, 2.564, -7.676], [-9.422, 2.54, -7.681], [-6.293, 0.002, -5.914], [-6.292, 3.2, -5.925], [-3.146, 0.017, -5.897], [-3.147, 3.224, -5.881], [-9.434, 0.012, -5.902], [-9.432, 3.216, -5.889], [-7.864, 2.55, -4.994], [-7.864, 0.584, -4.994], [-4.718, 2.55, -4.994], [-4.718, 0.584, -4.994], [-1.573, 2.55, -4.994], [-1.573, 0.584, -4.994], [-4.718, 0.012, -3.178], [-4.718, 3.217, -3.178], [-1.573, 0.012, -3.178], [-1.573, 3.217, -3.178], [-7.864, 0.012, -3.178], [-7.864, 3.217, -3.178], [-6.291, 2.55, -2.27], [-6.291, 0.584, -2.27], [-3.145, 2.55, -2.27], [-3.145, 0.584, -2.27], [-9.436, 2.55, -2.27], [-9.436, 0.584, -2.27], [-3.145, 0.012, -0.454], [-3.145, 3.217, -0.454], [-9.436, 0.012, -0.454], [-9.436, 3.217, -0.454], [-6.291, 0.012, -0.454], [-6.291, 3.217, -0.454], [-4.718, 2.55, 0.454], [-4.718, 0.584, 0.454], [-1.573, 2.55, 0.454], [-1.573, 0.584, 0.454], [-7.864, 2.55, 0.454], [-7.864, 0.584, 0.454], [-1.573, 0.012, 2.27], [-1.573, 3.217, 2.27], [-7.864, 0.012, 2.27], [-7.864, 3.217, 2.27], [-4.718, 0.012, 2.27], [-4.718, 3.217, 2.27], [-3.145, 2.55, 3.178], [-3.145, 0.584, 3.178], [-9.436, 2.55, 3.178], [-9.436, 0.584, 3.178], [-6.291, 2.55, 3.178], [-6.291, 0.584, 3.178], [-9.436, 0.012, 4.994], [-9.436, 3.217, 4.994], [-6.291, 0.012, 4.994], [-6.291, 3.217, 4.994], [-3.145, 0.012, 4.994], [-3.145, 3.217, 4.994], [-1.568, 2.551, 5.886], [-1.566, 0.593, 5.881], [-7.866, 2.558, 5.932], [-7.867, 0.585, 5.924], [-4.721, 2.548, 5.891], [-4.723, 0.589, 5.883], [-1.56, 5.117, 7.686], [-4.729, 5.112, 7.694], [-1.557, 3.228, 7.687], [-4.725, 3.218, 7.696], [-7.862, 5.119, 7.759], [-7.877, 3.212, 7.783], [-3.135, 0.6, 8.529], [-3.134, 2.551, 8.575], [-6.279, 0.58, 8.64], [-6.261, 2.541, 8.639], [-0.016, 0.597, 8.666], [-0.052, 2.565, 8.671], [-3.146, 5.101, 10.306], [-3.124, 3.247, 10.34], [-0.117, 5.116, 10.482], [-6.226, 3.225, 10.484], [-6.25, 5.115, 10.508], [-0.135, 3.245, 10.542], [-4.64, 0.67, 11.007], [-1.682, 0.666, 11.126], [-7.944, 0.716, 11.192], [-7.896, 2.626, 11.21], [-4.657, 2.538, 11.406], [-1.703, 2.577, 11.604], [-7.048, 0.246, 12.267], [-3.335, 2.795, 12.717], [-7.804, 3.077, 12.94], [-0.934, 2.227, 13.43], [-5.571, 2.175, 13.537], [-0.423, 4.752, 13.741], [-5.062, 4.733, 13.813], [-6.499, 0.679, 14.273], [-8.929, 3.282, 14.307], [-1.781, 0.696, 14.368], [-4.217, 3.237, 14.382], [-8.071, 1.632, 15.071], [-2.685, 4.204, 15.126], [-3.321, 1.626, 15.126], [-7.435, 4.244, 15.148], [-1.028, 0.566, 16.151], [-5.774, 0.598, 16.13], [-0.356, 3.092, 16.099], [-5.064, 3.12, 16.159], [-8.92, 1.501, 16.859], [-4.223, 1.496, 16.889], [-6.594, 4.067, 16.895], [-1.867, 4.04, 16.892], [-7.425, 2.448, 17.638], [-2.706, 2.447, 17.65], [-8.094, 5.004, 17.659], [-3.392, 4.989, 17.644], [-1.019, 3.888, 18.671], [-5.75, 3.883, 18.685], [-0.334, 1.342, 18.654], [-5.07, 1.333, 18.667], [-8.937, 4.821, 19.439], [-4.237, 4.836, 19.43], [-6.586, 2.266, 19.442], [-1.851, 2.286, 19.423], [-7.428, 0.654, 20.223], [-2.666, 0.651, 20.128], [-8.111, 3.189, 20.199], [-3.381, 3.242, 20.208]]}, "structure_relaxed_in_r2scan": {"lattice_angstrom": [[0.0, 5.098, 0.0], [-9.436, 0.0, 0.0], [-2.757, -1.181, 36.64]], "species": ["O", "O", "O", "O", "Ru", "Ru", "Ru", "Ru", "O", "O", "O", "O", "O", "O", "Ga", "Al", "N", "Al", "Al", "O", "O", "N", "N", "N", "Ga", "Ga", "Ga", "Al", "Al", "Al", "N", "N", "N", "N", "N", "N", "Ga", "Ga", "Ga", "Al", "N", "Al", "N", "Al", "N", "Ga", "N", "Ga", "N", "Ga", "N", "Al", "N", "Al", "N", "Al", "N", "Ga", "N", "Ga", "N", "Ga", "N", "Al", "N", "Al", "N", "Al", "N", "Ga", "N", "Ga", "N", "Ga", "N", "Al", "N", "Al", "N", "Al", "N", "Ga", "N", "Ga", "N", "Ga", "N", "Al", "N", "Al", "N", "Al", "N", "Ga", "N", "Ga", "N", "Ga", "N", "Al", "Al", "N", "N", "Al", "N", "N", "Ga", "N", "Ga", "N", "Ga", "Al", "N", "Al", "N", "Al", "N", "O", "O", "N", "Ga", "Ga", "Ga", "O", "O", "O", "O", "O", "O", "O", "Ru", "Ru", "Ru", "Ru", "O", "O", "O", "O", "O", "O", "O", "O", "Ru", "Ru", "Ru", "Ru", "O", "O", "O", "O", "O", "O", "O", "O", "Ru", "Ru", "Ru", "Ru", "O", "O", "O", "O"], "cartesian_positions_angstrom": [[-7.657, 3.255, -15.454], [-2.349, 0.798, -15.43], [-2.963, 3.298, -15.444], [-7.0, 0.69, -15.426], [-8.493, 1.691, -14.778], [-1.529, 4.253, -14.748], [-6.142, 4.226, -14.636], [-3.877, 1.609, -14.565], [-0.561, 2.729, -14.117], [-5.246, 2.702, -14.066], [-4.68, 5.16, -13.876], [-0.197, 0.273, -13.384], [-7.117, 4.739, -12.885], [-2.802, 1.192, -12.793], [-1.048, 1.769, -12.612], [-8.724, 4.626, -12.05], [-0.012, 3.001, -11.438], [-3.118, 0.155, -11.35], [-6.246, 4.924, -11.346], [-3.122, 3.448, -11.157], [-6.253, 3.144, -11.062], [-4.746, 0.59, -10.51], [-7.843, 0.424, -10.52], [-1.681, 0.773, -10.378], [-7.915, 2.333, -10.442], [-4.639, 2.513, -10.424], [-1.553, 2.678, -10.271], [-7.891, 5.037, -8.681], [-1.57, 0.095, -8.637], [-4.712, 5.101, -8.64], [-7.879, 3.139, -8.669], [-4.695, 3.204, -8.629], [-1.56, 3.305, -8.518], [-6.306, 0.552, -7.759], [-9.418, 0.59, -7.721], [-3.164, 0.612, -7.707], [-6.293, 2.521, -7.742], [-3.146, 2.568, -7.68], [-9.419, 2.545, -7.684], [-6.294, 0.004, -5.918], [-6.292, 3.201, -5.927], [-3.148, 0.017, -5.897], [-3.147, 3.224, -5.881], [-9.434, 0.012, -5.903], [-9.43, 3.217, -5.888], [-7.864, 2.55, -4.994], [-7.864, 0.584, -4.994], [-4.718, 2.55, -4.994], [-4.718, 0.584, -4.994], [-1.573, 2.55, -4.994], [-1.573, 0.584, -4.994], [-4.718, 0.012, -3.178], [-4.718, 3.217, -3.178], [-1.573, 0.012, -3.178], [-1.573, 3.217, -3.178], [-7.864, 0.012, -3.178], [-7.864, 3.217, -3.178], [-6.291, 2.55, -2.27], [-6.291, 0.584, -2.27], [-3.145, 2.55, -2.27], [-3.145, 0.584, -2.27], [-9.436, 2.55, -2.27], [-9.436, 0.584, -2.27], [-3.145, 0.012, -0.454], [-3.145, 3.217, -0.454], [-9.436, 0.012, -0.454], [-9.436, 3.217, -0.454], [-6.291, 0.012, -0.454], [-6.291, 3.217, -0.454], [-4.718, 2.55, 0.454], [-4.718, 0.584, 0.454], [-1.573, 2.55, 0.454], [-1.573, 0.584, 0.454], [-7.864, 2.55, 0.454], [-7.864, 0.584, 0.454], [-1.573, 0.012, 2.27], [-1.573, 3.217, 2.27], [-7.864, 0.012, 2.27], [-7.864, 3.217, 2.27], [-4.718, 0.012, 2.27], [-4.718, 3.217, 2.27], [-3.145, 2.55, 3.178], [-3.145, 0.584, 3.178], [-9.436, 2.55, 3.178], [-9.436, 0.584, 3.178], [-6.291, 2.55, 3.178], [-6.291, 0.584, 3.178], [-9.436, 0.012, 4.994], [-9.436, 3.217, 4.994], [-6.291, 0.012, 4.994], [-6.291, 3.217, 4.994], [-3.145, 0.012, 4.994], [-3.145, 3.217, 4.994], [-1.569, 2.549, 5.888], [-1.567, 0.593, 5.876], [-7.866, 2.556, 5.935], [-7.866, 0.586, 5.92], [-4.72, 2.547, 5.894], [-4.721, 0.589, 5.88], [-1.566, 5.115, 7.679], [-4.731, 5.11, 7.694], [-1.564, 3.225, 7.688], [-4.724, 3.216, 7.698], [-7.861, 5.119, 7.758], [-7.877, 3.213, 7.783], [-3.137, 0.596, 8.53], [-3.138, 2.55, 8.586], [-6.276, 0.58, 8.633], [-6.26, 2.539, 8.646], [-0.024, 0.599, 8.643], [-0.053, 2.563, 8.668], [-3.149, 5.094, 10.309], [-3.129, 3.239, 10.358], [-0.121, 5.116, 10.456], [-6.222, 3.224, 10.484], [-6.26, 5.117, 10.513], [-0.141, 3.25, 10.534], [-4.64, 0.66, 11.003], [-1.68, 0.662, 11.119], [-7.952, 0.721, 11.118], [-7.897, 2.625, 11.205], [-4.669, 2.522, 11.42], [-1.69, 2.575, 11.592], [-7.071, 0.232, 12.229], [-3.313, 2.777, 12.734], [-7.784, 3.007, 12.957], [-0.912, 2.26, 13.451], [-5.552, 2.185, 13.507], [-0.408, 4.772, 13.81], [-5.128, 4.715, 13.864], [-6.516, 0.723, 14.274], [-8.906, 3.314, 14.306], [-1.785, 0.756, 14.368], [-4.206, 3.266, 14.357], [-8.066, 1.667, 15.086], [-2.694, 4.255, 15.126], [-3.32, 1.678, 15.134], [-7.439, 4.271, 15.148], [-1.012, 0.579, 16.154], [-5.748, 0.614, 16.146], [-0.343, 3.091, 16.117], [-5.044, 3.117, 16.167], [-8.909, 1.51, 16.872], [-4.208, 1.502, 16.893], [-6.57, 4.069, 16.882], [-1.849, 4.055, 16.877], [-7.41, 2.446, 17.64], [-2.69, 2.451, 17.636], [-8.066, 5.0, 17.656], [-3.364, 4.988, 17.648], [-0.988, 3.896, 18.666], [-5.73, 3.888, 18.686], [-0.323, 1.346, 18.666], [-5.054, 1.345, 18.675], [-8.911, 4.813, 19.432], [-4.224, 4.838, 19.431], [-6.568, 2.267, 19.45], [-1.836, 2.289, 19.418], [-7.406, 0.635, 20.212], [-2.663, 0.667, 20.138], [-8.091, 3.188, 20.185], [-3.354, 3.247, 20.201]]}}, {"contact_face": "(101)", "contact_strains_percent": [5.3, -6.5], "area_angstrom2": 48.1, "formula": "Al30Ga27N53O40Ru16", "electron_barrier_eV": 2.51, "hole_barrier_eV": 1.67, "interface_energy_J_per_m2": -0.81, "rough_electron_barrier_at_the_opposite_face_eV": 2.37, "k_mesh": [6, 4, 1], "largest_force_eV_per_angstrom": 0.081, "relaxation_settled": true, "thickest_mixed_layer_angstrom": 2.0, "contact_atoms": 56, "contact_atoms_over_3.6_angstrom_from_the_semiconductors": 24, "structure_from_the_learned_potential": {"lattice_angstrom": [[0.0, 5.098, 0.0], [-9.436, 0.0, 0.0], [-1.963, 1.602, 37.2]], "species": ["O", "O", "O", "O", "Ru", "Ru", "Ru", "Ru", "O", "O", "O", "O", "O", "O", "O", "Al", "Al", "N", "Al", "O", "O", "N", "Ga", "N", "Ga", "Ga", "N", "Al", "N", "Al", "N", "Al", "N", "N", "Ga", "N", "N", "Ga", "Ga", "Al", "N", "Al", "N", "Al", "N", "Ga", "N", "Ga", "N", "Ga", "N", "Al", "N", "Al", "N", "Al", "N", "Ga", "N", "Ga", "N", "Ga", "N", "Al", "N", "Al", "N", "Al", "N", "Ga", "N", "Ga", "N", "Ga", "N", "Al", "N", "Al", "N", "Al", "N", "Ga", "N", "Ga", "N", "Ga", "N", "Al", "N", "Al", "N", "Al", "N", "Ga", "N", "Ga", "N", "Ga", "N", "Al", "Al", "Al", "N", "N", "N", "N", "N", "Ga", "Ga", "N", "Ga", "Al", "N", "Al", "N", "Al", "N", "N", "Ga", "N", "Ga", "N", "Ga", "Al", "O", "Al", "Al", "O", "O", "O", "O", "O", "O", "N", "Ru", "Ru", "Ru", "Ru", "O", "O", "O", "O", "O", "O", "O", "O", "Ru", "Ru", "Ru", "Ru", "O", "O", "O", "O", "O", "O", "O", "O", "Ru", "Ru", "Ru", "Ru", "O", "O", "O", "O"], "cartesian_positions_angstrom": [[-3.51, 1.897, -15.071], [-2.938, 4.416, -15.036], [-8.237, 1.843, -15.076], [-7.636, 4.361, -15.046], [-6.762, 0.852, -14.267], [-9.183, 3.406, -14.299], [-2.051, 0.89, -14.234], [-4.445, 3.388, -14.172], [-5.815, 2.287, -13.704], [-1.048, 2.305, -13.727], [-0.654, 4.888, -13.318], [-5.46, 4.837, -13.259], [-3.137, 0.884, -12.773], [-3.157, 3.357, -12.698], [-7.722, 0.392, -12.641], [-9.285, 5.108, -11.598], [-6.343, 5.03, -11.5], [-3.21, 3.3, -11.266], [-3.146, 0.102, -11.248], [-9.345, 3.282, -11.249], [-6.352, 3.256, -11.134], [-1.47, 0.606, -10.518], [-1.522, 2.539, -10.516], [-4.796, 0.588, -10.459], [-4.784, 2.501, -10.43], [-7.872, 2.479, -10.348], [-7.873, 0.584, -10.315], [-1.525, 5.118, -8.676], [-1.565, 3.214, -8.695], [-4.75, 5.103, -8.635], [-4.723, 3.206, -8.636], [-7.87, 5.095, -8.572], [-7.87, 3.208, -8.57], [-3.134, 0.579, -7.771], [-3.134, 2.55, -7.75], [-0.014, 0.584, -7.688], [-6.285, 0.58, -7.685], [-0.016, 2.542, -7.708], [-6.289, 2.538, -7.694], [-6.288, 0.007, -5.886], [-6.288, 3.212, -5.888], [-3.141, 0.013, -5.927], [-3.142, 3.208, -5.925], [-9.441, 0.008, -5.889], [-9.443, 3.212, -5.896], [-7.864, 2.55, -4.994], [-7.864, 0.584, -4.994], [-4.718, 2.55, -4.994], [-4.718, 0.584, -4.994], [-1.573, 2.55, -4.994], [-1.573, 0.584, -4.994], [-4.718, 0.012, -3.178], [-4.718, 3.217, -3.178], [-1.573, 0.012, -3.178], [-1.573, 3.217, -3.178], [-7.864, 0.012, -3.178], [-7.864, 3.217, -3.178], [-6.291, 2.55, -2.27], [-6.291, 0.584, -2.27], [-3.145, 2.55, -2.27], [-3.145, 0.584, -2.27], [-9.436, 2.55, -2.27], [-9.436, 0.584, -2.27], [-3.145, 0.012, -0.454], [-3.145, 3.217, -0.454], [-9.436, 0.012, -0.454], [-9.436, 3.217, -0.454], [-6.291, 0.012, -0.454], [-6.291, 3.217, -0.454], [-4.718, 2.55, 0.454], [-4.718, 0.584, 0.454], [-1.573, 2.55, 0.454], [-1.573, 0.584, 0.454], [-7.864, 2.55, 0.454], [-7.864, 0.584, 0.454], [-1.573, 0.012, 2.27], [-1.573, 3.217, 2.27], [-7.864, 0.012, 2.27], [-7.864, 3.217, 2.27], [-4.718, 0.012, 2.27], [-4.718, 3.217, 2.27], [-3.145, 2.55, 3.178], [-3.145, 0.584, 3.178], [-9.436, 2.55, 3.178], [-9.436, 0.584, 3.178], [-6.291, 2.55, 3.178], [-6.291, 0.584, 3.178], [-9.436, 0.012, 4.994], [-9.436, 3.217, 4.994], [-6.291, 0.012, 4.994], [-6.291, 3.217, 4.994], [-3.145, 0.012, 4.994], [-3.145, 3.217, 4.994], [-1.575, 2.554, 5.9], [-1.578, 0.592, 5.887], [-7.854, 2.552, 5.904], [-7.854, 0.588, 5.896], [-4.725, 2.551, 5.903], [-4.722, 0.587, 5.902], [-1.587, 5.121, 7.697], [-7.832, 5.115, 7.709], [-4.731, 5.11, 7.719], [-4.747, 3.216, 7.72], [-1.586, 3.221, 7.726], [-7.826, 3.218, 7.73], [-9.425, 0.604, 8.532], [-3.167, 0.594, 8.605], [-9.416, 2.554, 8.578], [-3.183, 2.552, 8.611], [-6.276, 0.577, 8.676], [-6.277, 2.547, 8.697], [-9.425, 5.142, 10.323], [-9.394, 3.265, 10.395], [-3.164, 5.124, 10.427], [-3.244, 3.238, 10.427], [-6.278, 5.102, 10.519], [-6.255, 3.204, 10.575], [-1.537, 0.635, 11.119], [-1.591, 2.665, 11.143], [-7.917, 0.614, 11.235], [-7.884, 2.59, 11.369], [-4.693, 0.548, 11.459], [-4.687, 2.483, 11.526], [-1.536, 0.907, 12.939], [-1.755, 2.611, 12.947], [-7.978, 0.605, 13.085], [-4.622, 4.888, 13.222], [-7.889, 2.367, 13.282], [-4.587, 3.088, 13.357], [-6.604, 4.763, 13.502], [-2.802, 5.064, 13.625], [-0.111, 0.6, 14.039], [-4.873, 0.723, 14.744], [-0.752, 3.351, 14.878], [-8.775, 2.348, 15.184], [-3.998, 2.339, 15.252], [-1.695, 4.754, 15.292], [-6.342, 4.819, 15.478], [-3.237, 3.96, 16.052], [-7.187, 1.346, 16.014], [-7.852, 3.835, 16.069], [-2.52, 1.437, 16.058], [-5.549, 4.98, 17.236], [-0.796, 4.985, 17.057], [-4.848, 2.486, 17.009], [-0.065, 2.398, 17.103], [-6.365, 1.536, 17.838], [-1.631, 1.512, 17.817], [-8.719, 4.04, 17.829], [-3.99, 4.066, 17.871], [-7.194, 3.134, 18.614], [-2.463, 3.108, 18.583], [-7.871, 0.573, 18.597], [-3.145, 0.57, 18.617], [-5.508, 1.704, 19.615], [-0.785, 1.671, 19.614], [-4.819, 4.226, 19.657], [-0.112, 4.227, 19.614], [-6.345, 3.301, 20.402], [-1.62, 3.262, 20.376], [-8.707, 0.727, 20.376], [-4.009, 0.752, 20.4], [-7.202, 4.899, 21.166], [-2.46, 4.898, 21.109], [-7.848, 2.322, 21.155], [-3.119, 2.317, 21.171]]}, "structure_relaxed_in_r2scan": {"lattice_angstrom": [[0.0, 5.098, 0.0], [-9.436, 0.0, 0.0], [-1.973, 1.64, 37.213]], "species": ["O", "O", "O", "O", "Ru", "Ru", "Ru", "Ru", "O", "O", "O", "O", "O", "O", "O", "Al", "Al", "N", "Al", "O", "O", "N", "Ga", "N", "Ga", "Ga", "N", "Al", "N", "Al", "N", "Al", "N", "N", "Ga", "N", "N", "Ga", "Ga", "Al", "N", "Al", "N", "Al", "N", "Ga", "N", "Ga", "N", "Ga", "N", "Al", "N", "Al", "N", "Al", "N", "Ga", "N", "Ga", "N", "Ga", "N", "Al", "N", "Al", "N", "Al", "N", "Ga", "N", "Ga", "N", "Ga", "N", "Al", "N", "Al", "N", "Al", "N", "Ga", "N", "Ga", "N", "Ga", "N", "Al", "N", "Al", "N", "Al", "N", "Ga", "N", "Ga", "N", "Ga", "N", "Al", "Al", "Al", "N", "N", "N", "N", "N", "Ga", "Ga", "N", "Ga", "Al", "N", "Al", "N", "Al", "N", "N", "Ga", "N", "Ga", "N", "Ga", "Al", "O", "Al", "Al", "O", "O", "O", "O", "O", "O", "N", "Ru", "Ru", "Ru", "Ru", "O", "O", "O", "O", "O", "O", "O", "O", "Ru", "Ru", "Ru", "Ru", "O", "O", "O", "O", "O", "O", "O", "O", "Ru", "Ru", "Ru", "Ru", "O", "O", "O", "O"], "cartesian_positions_angstrom": [[-3.487, 1.878, -15.083], [-2.921, 4.398, -15.046], [-8.214, 1.836, -15.09], [-7.62, 4.351, -15.049], [-6.748, 0.831, -14.263], [-9.162, 3.404, -14.303], [-2.042, 0.867, -14.252], [-4.409, 3.381, -14.176], [-5.771, 2.258, -13.755], [-1.049, 2.291, -13.786], [-0.639, 4.892, -13.357], [-5.45, 4.823, -13.256], [-3.127, 0.729, -12.811], [-3.193, 3.124, -12.692], [-7.726, 0.37, -12.657], [-9.291, 5.106, -11.607], [-6.334, 5.026, -11.516], [-3.214, 3.318, -11.272], [-3.146, 0.11, -11.223], [-9.354, 3.286, -11.256], [-6.354, 3.255, -11.137], [-1.468, 0.628, -10.509], [-1.532, 2.564, -10.508], [-4.795, 0.608, -10.453], [-4.782, 2.525, -10.416], [-7.877, 2.485, -10.354], [-7.874, 0.594, -10.333], [-1.525, 5.132, -8.668], [-1.567, 3.23, -8.686], [-4.753, 5.117, -8.63], [-4.726, 3.222, -8.624], [-7.87, 5.105, -8.583], [-7.872, 3.217, -8.578], [-3.135, 0.59, -7.765], [-3.136, 2.559, -7.744], [-0.01, 0.594, -7.688], [-6.29, 0.59, -7.686], [-0.016, 2.551, -7.708], [-6.294, 2.547, -7.694], [-6.29, 0.009, -5.886], [-6.289, 3.216, -5.889], [-3.142, 0.015, -5.923], [-3.142, 3.212, -5.922], [-9.44, 0.01, -5.89], [-9.442, 3.215, -5.898], [-7.864, 2.55, -4.994], [-7.864, 0.584, -4.994], [-4.718, 2.55, -4.994], [-4.718, 0.584, -4.994], [-1.573, 2.55, -4.994], [-1.573, 0.584, -4.994], [-4.718, 0.012, -3.178], [-4.718, 3.217, -3.178], [-1.573, 0.012, -3.178], [-1.573, 3.217, -3.178], [-7.864, 0.012, -3.178], [-7.864, 3.217, -3.178], [-6.291, 2.55, -2.27], [-6.291, 0.584, -2.27], [-3.145, 2.55, -2.27], [-3.145, 0.584, -2.27], [-9.436, 2.55, -2.27], [-9.436, 0.584, -2.27], [-3.145, 0.012, -0.454], [-3.145, 3.217, -0.454], [-9.436, 0.012, -0.454], [-9.436, 3.217, -0.454], [-6.291, 0.012, -0.454], [-6.291, 3.217, -0.454], [-4.718, 2.55, 0.454], [-4.718, 0.584, 0.454], [-1.573, 2.55, 0.454], [-1.573, 0.584, 0.454], [-7.864, 2.55, 0.454], [-7.864, 0.584, 0.454], [-1.573, 0.012, 2.27], [-1.573, 3.217, 2.27], [-7.864, 0.012, 2.27], [-7.864, 3.217, 2.27], [-4.718, 0.012, 2.27], [-4.718, 3.217, 2.27], [-3.145, 2.55, 3.178], [-3.145, 0.584, 3.178], [-9.436, 2.55, 3.178], [-9.436, 0.584, 3.178], [-6.291, 2.55, 3.178], [-6.291, 0.584, 3.178], [-9.436, 0.012, 4.994], [-9.436, 3.217, 4.994], [-6.291, 0.012, 4.994], [-6.291, 3.217, 4.994], [-3.145, 0.012, 4.994], [-3.145, 3.217, 4.994], [-1.576, 2.553, 5.902], [-1.578, 0.592, 5.886], [-7.853, 2.552, 5.905], [-7.853, 0.589, 5.894], [-4.725, 2.549, 5.904], [-4.722, 0.587, 5.9], [-1.586, 5.12, 7.696], [-7.831, 5.114, 7.707], [-4.73, 5.109, 7.717], [-4.746, 3.215, 7.72], [-1.585, 3.221, 7.727], [-7.822, 3.218, 7.728], [-9.424, 0.606, 8.524], [-3.166, 0.593, 8.6], [-9.413, 2.554, 8.577], [-3.181, 2.549, 8.614], [-6.274, 0.578, 8.671], [-6.275, 2.545, 8.701], [-9.424, 5.14, 10.315], [-9.384, 3.266, 10.388], [-3.162, 5.119, 10.422], [-3.245, 3.235, 10.429], [-6.276, 5.096, 10.514], [-6.252, 3.197, 10.576], [-1.538, 0.635, 11.107], [-1.584, 2.664, 11.129], [-7.914, 0.612, 11.221], [-7.882, 2.586, 11.371], [-4.689, 0.546, 11.446], [-4.687, 2.482, 11.535], [-1.525, 0.912, 12.936], [-1.681, 2.621, 12.933], [-7.979, 0.585, 13.076], [-4.611, 4.884, 13.218], [-7.877, 2.344, 13.282], [-4.561, 3.085, 13.367], [-6.606, 4.751, 13.49], [-2.802, 5.098, 13.638], [-0.105, 0.59, 14.045], [-4.904, 0.722, 14.732], [-0.734, 3.342, 14.889], [-8.772, 2.346, 15.165], [-3.997, 2.295, 15.282], [-1.685, 4.725, 15.305], [-6.345, 4.784, 15.472], [-3.219, 3.92, 16.069], [-7.198, 1.328, 16.026], [-7.866, 3.842, 16.061], [-2.521, 1.415, 16.065], [-5.557, 4.992, 17.216], [-0.806, 4.982, 17.072], [-4.859, 2.47, 17.028], [-0.094, 2.405, 17.12], [-6.371, 1.54, 17.855], [-1.637, 1.52, 17.832], [-8.735, 4.054, 17.83], [-3.999, 4.074, 17.863], [-7.209, 3.159, 18.608], [-2.474, 3.117, 18.593], [-7.892, 0.593, 18.589], [-3.155, 0.586, 18.602], [-5.516, 1.704, 19.632], [-0.793, 1.669, 19.629], [-4.841, 4.228, 19.646], [-0.124, 4.224, 19.618], [-6.357, 3.321, 20.41], [-1.63, 3.277, 20.389], [-8.712, 0.732, 20.384], [-4.015, 0.762, 20.394], [-7.204, 4.935, 21.15], [-2.468, 4.913, 21.116], [-7.861, 2.334, 21.14], [-3.132, 2.335, 21.149]]}}, {"contact_face": "(210)", "contact_strains_percent": [1.8, 1.2], "area_angstrom2": 64.1, "formula": "Al42Ga36N73O56Ru25", "electron_barrier_eV": 1.89, "hole_barrier_eV": 2.3, "interface_energy_J_per_m2": -0.27, "rough_electron_barrier_at_the_opposite_face_eV": 1.91, "k_mesh": [4, 4, 1], "largest_force_eV_per_angstrom": 0.225, "relaxation_settled": true, "thickest_mixed_layer_angstrom": 2.6, "contact_atoms": 81, "contact_atoms_over_3.6_angstrom_from_the_semiconductors": 41, "structure_from_the_learned_potential": {"lattice_angstrom": [[6.291, 0.0, 0.0], [0.0, 10.195, 0.0], [0.699, 1.892, 39.27]], "species": ["O", "O", "O", "O", "Ru", "Ru", "O", "O", "O", "O", "Ru", "Ru", "Ru", "Al", "O", "O", "O", "O", "N", "Al", "Al", "Al", "Al", "O", "O", "O", "Ga", "N", "Ga", "N", "N", "N", "Ga", "Ga", "N", "Al", "N", "Al", "Al", "Al", "N", "N", "N", "N", "N", "N", "Ga", "Ga", "Ga", "Ga", "Al", "N", "Al", "N", "Al", "N", "Al", "N", "Ga", "N", "Ga", "N", "Ga", "N", "Ga", "N", "Al", "N", "Al", "N", "Al", "N", "Al", "N", "Ga", "N", "Ga", "N", "Ga", "N", "Ga", "N", "Al", "N", "Al", "N", "Al", "N", "Al", "N", "Ga", "N", "Ga", "N", "Ga", "N", "Ga", "N", "Al", "N", "Al", "N", "Al", "N", "Al", "N", "Ga", "N", "Ga", "N", "Ga", "N", "Ga", "N", "Al", "N", "Al", "N", "Al", "N", "Al", "N", "Ga", "N", "Ga", "N", "Ga", "N", "Ga", "N", "Al", "N", "Al", "N", "N", "N", "Al", "Al", "Ga", "Ga", "Ga", "Ga", "N", "N", "N", "N", "N", "N", "N", "N", "Al", "Al", "Al", "Al", "Ga", "Ga", "N", "N", "Ga", "Ga", "N", "N", "N", "N", "O", "Al", "N", "Al", "N", "Al", "Al", "O", "O", "O", "O", "Al", "O", "O", "Ru", "Ru", "O", "O", "Ru", "Ru", "O", "O", "O", "O", "Ru", "Ru", "O", "O", "O", "O", "Ru", "Ru", "O", "O", "O", "O", "Ru", "Ru", "O", "O", "O", "O", "Ru", "Ru", "O", "O", "O", "O", "Ru", "Ru", "O", "O", "O", "O", "Ru", "Ru", "O", "O", "O", "O", "Ru", "Ru", "O", "O", "O", "O", "Ru", "Ru"], "cartesian_positions_angstrom": [[1.147, 10.058, -15.284], [4.318, 9.921, -15.327], [2.577, 4.116, -15.087], [5.533, 4.255, -14.977], [5.897, 1.004, -14.856], [2.739, 0.932, -14.821], [2.724, 7.863, -14.626], [4.272, 2.03, -14.308], [1.149, 2.092, -14.348], [5.722, 7.831, -14.477], [0.951, 3.952, -14.058], [3.901, 3.823, -13.749], [1.394, 6.534, -14.02], [4.62, 9.143, -13.72], [3.198, 10.04, -13.038], [2.992, 5.702, -13.062], [5.897, -0.01, -13.016], [0.249, 5.415, -12.9], [3.184, 3.265, -11.553], [3.125, 5.138, -11.381], [3.121, 10.116, -11.313], [6.248, 10.137, -11.322], [0.029, 5.053, -11.21], [6.282, 3.253, -11.201], [6.29, 8.319, -11.114], [3.16, 8.303, -11.075], [1.655, 2.535, -10.573], [1.543, 0.568, -10.515], [4.645, 2.518, -10.52], [4.72, 5.682, -10.457], [4.688, 0.562, -10.441], [1.592, 5.688, -10.388], [1.571, 7.597, -10.33], [4.731, 7.586, -10.318], [1.592, 3.18, -8.713], [1.561, 10.221, -8.624], [4.707, 3.191, -8.69], [4.71, 10.209, -8.603], [4.71, 5.073, -8.608], [1.591, 5.067, -8.586], [1.569, 8.325, -8.584], [4.722, 8.309, -8.573], [-0.005, 0.587, -7.731], [6.292, 5.661, -7.727], [3.133, 0.581, -7.728], [3.153, 5.672, -7.711], [0.004, 2.546, -7.762], [3.146, 2.541, -7.732], [3.143, 7.641, -7.675], [0.004, 7.633, -7.672], [3.143, 0.014, -5.892], [3.145, 8.315, -5.893], [3.148, 5.099, -5.883], [3.144, 3.207, -5.923], [0.001, 0.017, -5.894], [0.001, 8.315, -5.893], [-0.0, 5.095, -5.89], [0.002, 3.203, -5.938], [1.573, 7.647, -4.994], [1.573, 5.681, -4.994], [1.573, 2.55, -4.994], [1.573, 0.584, -4.994], [4.718, 7.647, -4.994], [4.718, 5.681, -4.994], [4.718, 2.55, -4.994], [4.718, 0.584, -4.994], [4.718, 0.012, -3.178], [4.718, 8.314, -3.178], [4.718, 5.109, -3.178], [4.718, 3.217, -3.178], [1.573, 0.012, -3.178], [1.573, 8.314, -3.178], [1.573, 5.109, -3.178], [1.573, 3.217, -3.178], [3.145, 7.647, -2.27], [3.145, 5.681, -2.27], [3.145, 2.55, -2.27], [3.145, 0.584, -2.27], [0.0, 7.647, -2.27], [0.0, 5.681, -2.27], [0.0, 2.55, -2.27], [0.0, 0.584, -2.27], [0.0, 0.012, -0.454], [0.0, 8.314, -0.454], [0.0, 5.109, -0.454], [0.0, 3.217, -0.454], [3.145, 0.012, -0.454], [3.145, 8.314, -0.454], [3.145, 5.109, -0.454], [3.145, 3.217, -0.454], [4.718, 7.647, 0.454], [4.718, 5.681, 0.454], [4.718, 2.55, 0.454], [4.718, 0.584, 0.454], [1.573, 7.647, 0.454], [1.573, 5.681, 0.454], [1.573, 2.55, 0.454], [1.573, 0.584, 0.454], [1.573, 0.012, 2.27], [1.573, 8.314, 2.27], [1.573, 5.109, 2.27], [1.573, 3.217, 2.27], [4.718, 0.012, 2.27], [4.718, 8.314, 2.27], [4.718, 5.109, 2.27], [4.718, 3.217, 2.27], [0.0, 7.647, 3.178], [0.0, 5.681, 3.178], [0.0, 2.55, 3.178], [0.0, 0.584, 3.178], [3.145, 7.647, 3.178], [3.145, 5.681, 3.178], [3.145, 2.55, 3.178], [3.145, 0.584, 3.178], [3.145, 0.012, 4.994], [3.145, 8.314, 4.994], [3.145, 5.109, 4.994], [3.145, 3.217, 4.994], [0.0, 0.012, 4.994], [0.0, 8.314, 4.994], [0.0, 5.109, 4.994], [0.0, 3.217, 4.994], [1.577, 7.648, 5.887], [1.577, 5.687, 5.903], [1.567, 2.546, 5.89], [1.571, 0.582, 5.922], [4.72, 7.648, 5.879], [4.723, 5.688, 5.903], [4.713, 2.547, 5.89], [4.717, 0.585, 5.924], [4.741, 5.099, 7.711], [4.737, 8.326, 7.693], [1.595, 5.103, 7.714], [1.527, 3.211, 7.7], [4.673, 3.207, 7.704], [1.596, 8.312, 7.706], [1.566, 10.207, 7.752], [4.714, 10.22, 7.756], [0.007, 7.648, 8.558], [3.188, 7.655, 8.573], [3.087, 2.533, 8.595], [6.239, 2.533, 8.599], [3.185, 5.69, 8.629], [0.034, 5.684, 8.63], [3.128, 0.577, 8.692], [6.288, 0.578, 8.7], [2.963, 3.184, 10.386], [6.118, 3.183, 10.393], [0.044, 8.345, 10.384], [3.201, 8.357, 10.421], [3.245, 5.064, 10.438], [0.073, 5.062, 10.446], [3.125, 0.066, 10.551], [6.275, 0.054, 10.564], [1.612, 7.516, 10.976], [4.776, 7.634, 11.288], [1.704, 5.68, 11.327], [4.846, 5.726, 11.356], [4.513, 2.581, 11.383], [1.366, 2.592, 11.405], [4.679, 0.644, 11.493], [1.542, 0.586, 11.595], [3.705, 3.725, 12.847], [0.541, 3.78, 12.867], [5.104, 8.524, 12.87], [5.24, 4.908, 13.082], [2.687, 7.782, 13.09], [2.146, 4.857, 13.115], [1.588, 7.982, 13.239], [4.806, 0.099, 13.377], [1.745, 0.266, 13.534], [5.037, 1.757, 14.096], [1.855, 1.869, 14.155], [6.274, 6.243, 14.113], [3.198, 6.074, 14.176], [6.089, 8.036, 14.201], [3.273, 9.906, 14.255], [0.248, 9.821, 14.355], [3.472, 2.909, 14.593], [0.286, 2.932, 14.599], [5.009, 4.16, 14.958], [1.863, 4.156, 14.98], [4.82, 5.994, 15.618], [1.732, 6.039, 15.628], [4.998, 8.033, 15.713], [1.732, 7.994, 15.987], [3.395, 2.332, 16.417], [0.245, 2.33, 16.418], [3.34, 9.193, 16.401], [0.236, 9.218, 16.562], [0.129, 5.75, 16.742], [3.293, 5.735, 16.764], [4.916, 0.125, 16.884], [1.817, 0.122, 16.933], [4.938, 1.977, 17.57], [1.801, 1.984, 17.572], [4.912, 3.845, 18.138], [1.763, 3.847, 18.132], [3.368, 8.427, 18.215], [0.192, 8.442, 18.296], [3.325, 5.002, 18.559], [0.181, 5.005, 18.546], [3.371, 1.593, 18.706], [0.218, 1.58, 18.697], [4.902, 6.162, 18.951], [1.756, 6.162, 18.938], [4.912, 8.053, 19.458], [1.781, 8.05, 19.44], [4.93, 9.912, 20.05], [1.79, 9.917, 20.017], [3.348, 4.256, 20.34], [0.207, 4.257, 20.334], [3.357, 0.864, 20.478], [0.224, 0.859, 20.475], [3.321, 7.678, 20.63], [0.22, 7.676, 20.652], [4.937, 2.002, 20.931], [1.785, 2.009, 20.929], [4.924, 3.878, 21.48], [1.782, 3.89, 21.486], [4.894, 5.775, 21.942], [1.733, 5.772, 22.027], [3.335, 0.099, 22.251], [0.252, 0.098, 22.263], [3.325, 6.89, 22.418], [0.141, 6.881, 22.468], [3.365, 3.542, 22.665], [0.221, 3.571, 22.644], [4.879, 8.011, 22.85], [1.792, 8.068, 23.242], [4.932, 9.839, 23.295], [1.793, 10.112, 23.473]]}, "structure_relaxed_in_r2scan": {"lattice_angstrom": [[6.291, 0.0, 0.0], [0.0, 10.195, 0.0], [0.289, 1.465, 39.45]], "species": ["O", "O", "O", "O", "Ru", "Ru", "O", "O", "O", "O", "Ru", "Ru", "Ru", "Al", "O", "O", "O", "O", "N", "Al", "Al", "Al", "Al", "O", "O", "O", "Ga", "N", "Ga", "N", "N", "N", "Ga", "Ga", "N", "Al", "N", "Al", "Al", "Al", "N", "N", "N", "N", "N", "N", "Ga", "Ga", "Ga", "Ga", "Al", "N", "Al", "N", "Al", "N", "Al", "N", "Ga", "N", "Ga", "N", "Ga", "N", "Ga", "N", "Al", "N", "Al", "N", "Al", "N", "Al", "N", "Ga", "N", "Ga", "N", "Ga", "N", "Ga", "N", "Al", "N", "Al", "N", "Al", "N", "Al", "N", "Ga", "N", "Ga", "N", "Ga", "N", "Ga", "N", "Al", "N", "Al", "N", "Al", "N", "Al", "N", "Ga", "N", "Ga", "N", "Ga", "N", "Ga", "N", "Al", "N", "Al", "N", "Al", "N", "Al", "N", "Ga", "N", "Ga", "N", "Ga", "N", "Ga", "N", "Al", "N", "Al", "N", "N", "N", "Al", "Al", "Ga", "Ga", "Ga", "Ga", "N", "N", "N", "N", "N", "N", "N", "N", "Al", "Al", "Al", "Al", "Ga", "Ga", "N", "N", "Ga", "Ga", "N", "N", "N", "N", "O", "Al", "N", "Al", "N", "Al", "Al", "O", "O", "O", "O", "Al", "O", "O", "Ru", "Ru", "O", "O", "Ru", "Ru", "O", "O", "O", "O", "Ru", "Ru", "O", "O", "O", "O", "Ru", "Ru", "O", "O", "O", "O", "Ru", "Ru", "O", "O", "O", "O", "Ru", "Ru", "O", "O", "O", "O", "Ru", "Ru", "O", "O", "O", "O", "Ru", "Ru", "O", "O", "O", "O", "Ru", "Ru", "O", "O", "O", "O", "Ru", "Ru"], "cartesian_positions_angstrom": [[1.494, 10.345, -15.26], [4.656, 10.265, -15.333], [3.035, 4.559, -15.416], [6.163, 4.573, -15.394], [6.279, 1.387, -14.912], [3.063, 1.323, -14.881], [2.92, 7.906, -14.734], [4.65, 2.512, -14.46], [1.514, 2.512, -14.4], [6.052, 8.099, -14.447], [1.477, 4.539, -14.244], [4.592, 4.445, -14.287], [1.445, 6.906, -13.89], [4.992, 9.512, -13.747], [3.491, 10.239, -13.065], [2.93, 5.569, -13.079], [6.212, 0.34, -13.003], [0.013, 5.449, -13.028], [3.155, 3.243, -11.316], [3.111, 5.056, -11.368], [3.184, 10.194, -11.356], [6.318, 10.247, -11.301], [-0.015, 5.06, -11.31], [6.29, 3.28, -11.132], [6.265, 8.412, -11.171], [3.151, 8.375, -11.118], [1.648, 2.557, -10.485], [1.608, 0.591, -10.467], [4.653, 2.544, -10.474], [4.7, 5.715, -10.471], [4.74, 0.588, -10.415], [1.547, 5.714, -10.443], [1.557, 7.628, -10.424], [4.717, 7.623, -10.383], [1.571, 3.202, -8.627], [1.586, 10.217, -8.628], [4.724, 3.206, -8.622], [4.728, 10.216, -8.609], [4.708, 5.09, -8.631], [1.569, 5.09, -8.622], [1.566, 8.315, -8.628], [4.721, 8.313, -8.601], [0.015, 0.584, -7.716], [6.284, 5.682, -7.724], [3.151, 0.586, -7.713], [3.141, 5.684, -7.723], [0.002, 2.551, -7.727], [3.148, 2.556, -7.723], [3.139, 7.646, -7.71], [0.003, 7.643, -7.702], [3.145, 0.013, -5.9], [3.144, 8.311, -5.901], [3.145, 5.104, -5.902], [3.145, 3.212, -5.9], [0.003, 0.014, -5.901], [0.001, 8.312, -5.897], [-0.002, 5.101, -5.903], [0.001, 3.209, -5.901], [1.573, 7.647, -4.994], [1.573, 5.681, -4.994], [1.573, 2.55, -4.994], [1.573, 0.584, -4.994], [4.718, 7.647, -4.994], [4.718, 5.681, -4.994], [4.718, 2.55, -4.994], [4.718, 0.584, -4.994], [4.718, 0.012, -3.178], [4.718, 8.314, -3.178], [4.718, 5.109, -3.178], [4.718, 3.217, -3.178], [1.573, 0.012, -3.178], [1.573, 8.314, -3.178], [1.573, 5.109, -3.178], [1.573, 3.217, -3.178], [3.145, 7.647, -2.27], [3.145, 5.681, -2.27], [3.145, 2.55, -2.27], [3.145, 0.584, -2.27], [0.0, 7.647, -2.27], [0.0, 5.681, -2.27], [0.0, 2.55, -2.27], [0.0, 0.584, -2.27], [0.0, 0.012, -0.454], [0.0, 8.314, -0.454], [0.0, 5.109, -0.454], [0.0, 3.217, -0.454], [3.145, 0.012, -0.454], [3.145, 8.314, -0.454], [3.145, 5.109, -0.454], [3.145, 3.217, -0.454], [4.718, 7.647, 0.454], [4.718, 5.681, 0.454], [4.718, 2.55, 0.454], [4.718, 0.584, 0.454], [1.573, 7.647, 0.454], [1.573, 5.681, 0.454], [1.573, 2.55, 0.454], [1.573, 0.584, 0.454], [1.573, 0.012, 2.27], [1.573, 8.314, 2.27], [1.573, 5.109, 2.27], [1.573, 3.217, 2.27], [4.718, 0.012, 2.27], [4.718, 8.314, 2.27], [4.718, 5.109, 2.27], [4.718, 3.217, 2.27], [0.0, 7.647, 3.178], [0.0, 5.681, 3.178], [0.0, 2.55, 3.178], [0.0, 0.584, 3.178], [3.145, 7.647, 3.178], [3.145, 5.681, 3.178], [3.145, 2.55, 3.178], [3.145, 0.584, 3.178], [3.145, 0.012, 4.994], [3.145, 8.314, 4.994], [3.145, 5.109, 4.994], [3.145, 3.217, 4.994], [0.0, 0.012, 4.994], [0.0, 8.314, 4.994], [0.0, 5.109, 4.994], [0.0, 3.217, 4.994], [1.576, 7.648, 5.89], [1.579, 5.689, 5.896], [1.567, 2.546, 5.898], [1.571, 0.583, 5.92], [4.72, 7.648, 5.883], [4.724, 5.689, 5.898], [4.712, 2.548, 5.898], [4.717, 0.585, 5.922], [4.743, 5.097, 7.709], [4.741, 8.329, 7.69], [1.6, 5.1, 7.709], [1.521, 3.21, 7.701], [4.667, 3.206, 7.706], [1.599, 8.314, 7.702], [1.564, 10.212, 7.757], [4.711, 10.225, 7.762], [0.011, 7.653, 8.564], [3.191, 7.657, 8.572], [3.081, 2.536, 8.619], [6.232, 2.536, 8.62], [3.188, 5.692, 8.618], [0.039, 5.69, 8.609], [3.126, 0.58, 8.694], [6.284, 0.58, 8.699], [2.944, 3.178, 10.401], [6.101, 3.184, 10.401], [0.056, 8.36, 10.383], [3.209, 8.372, 10.409], [3.253, 5.054, 10.437], [0.09, 5.057, 10.423], [3.118, 0.084, 10.571], [6.267, 0.071, 10.579], [1.629, 7.514, 10.943], [4.78, 7.632, 11.263], [1.711, 5.689, 11.301], [4.862, 5.733, 11.305], [4.486, 2.609, 11.448], [1.337, 2.62, 11.469], [4.674, 0.659, 11.511], [1.532, 0.596, 11.609], [3.772, 3.775, 12.889], [0.594, 3.814, 12.9], [5.035, 8.5, 12.853], [5.308, 4.891, 13.009], [2.572, 7.739, 13.118], [2.205, 4.818, 13.123], [1.494, 7.898, 13.345], [4.773, 0.094, 13.403], [1.694, 0.268, 13.562], [4.998, 1.749, 14.159], [1.817, 1.856, 14.206], [6.141, 6.17, 14.138], [3.124, 6.002, 14.272], [5.938, 7.957, 14.214], [3.226, 9.869, 14.245], [0.182, 9.767, 14.34], [3.438, 2.89, 14.714], [0.256, 2.914, 14.709], [4.949, 3.998, 15.206], [1.806, 4.063, 15.156], [4.734, 5.85, 15.68], [1.65, 5.951, 15.702], [4.889, 7.935, 15.702], [1.681, 7.923, 15.975], [3.312, 2.236, 16.519], [0.183, 2.244, 16.512], [3.273, 9.126, 16.368], [0.165, 9.154, 16.505], [0.082, 5.645, 16.824], [3.221, 5.623, 16.845], [4.853, 0.06, 16.859], [1.744, 0.056, 16.913], [4.876, 1.862, 17.642], [1.735, 1.856, 17.647], [4.843, 3.723, 18.215], [1.697, 3.712, 18.228], [3.29, 8.367, 18.155], [0.133, 8.367, 18.224], [3.259, 4.888, 18.636], [0.114, 4.888, 18.611], [3.308, 1.436, 18.796], [0.149, 1.427, 18.783], [4.836, 6.07, 18.96], [1.687, 6.064, 18.96], [4.847, 7.978, 19.357], [1.709, 7.971, 19.355], [4.852, 9.789, 20.104], [1.704, 9.798, 20.085], [3.298, 4.113, 20.398], [0.142, 4.121, 20.391], [3.274, 0.732, 20.58], [0.131, 0.733, 20.577], [3.273, 7.584, 20.507], [0.138, 7.592, 20.522], [4.855, 1.883, 21.03], [1.708, 1.892, 21.03], [4.868, 3.76, 21.574], [1.723, 3.764, 21.567], [4.863, 5.682, 21.898], [1.72, 5.684, 21.906], [3.249, 0.005, 22.376], [0.12, 0.053, 22.392], [3.286, 6.847, 22.278], [0.148, 6.842, 22.288], [3.298, 3.453, 22.77], [0.179, 3.465, 22.746], [4.853, 7.946, 22.783], [1.698, 7.992, 22.758], [4.824, 9.732, 23.442], [1.678, 9.894, 23.561]]}}, {"contact_face": "(210)", "contact_strains_percent": [1.8, 1.2], "area_angstrom2": 64.1, "formula": "Al38Ga36N68O56Ru26", "electron_barrier_eV": 2.52, "hole_barrier_eV": 1.66, "interface_energy_J_per_m2": -0.32, "rough_electron_barrier_at_the_opposite_face_eV": 1.64, "k_mesh": [4, 4, 1], "largest_force_eV_per_angstrom": 0.182, "relaxation_settled": true, "thickest_mixed_layer_angstrom": 1.5, "contact_atoms": 82, "contact_atoms_over_3.6_angstrom_from_the_semiconductors": 46, "structure_from_the_learned_potential": {"lattice_angstrom": [[6.291, 0.0, 0.0], [0.0, 10.195, 0.0], [2.501, -4.438, 38.121]], "species": ["O", "O", "O", "O", "Ru", "Ru", "O", "Ru", "O", "O", "Ru", "Ru", "Ru", "O", "O", "O", "O", "O", "Al", "Al", "N", "Al", "O", "O", "Al", "O", "Ga", "N", "N", "N", "Ga", "Ga", "Ga", "O", "Al", "N", "Al", "Al", "N", "Al", "N", "N", "N", "N", "Ga", "N", "N", "Ga", "Ga", "Ga", "Al", "N", "Al", "N", "Al", "N", "Al", "N", "Ga", "N", "Ga", "N", "Ga", "N", "Ga", "N", "Al", "N", "Al", "N", "Al", "N", "Al", "N", "Ga", "N", "Ga", "N", "Ga", "N", "Ga", "N", "Al", "N", "Al", "N", "Al", "N", "Al", "N", "Ga", "N", "Ga", "N", "Ga", "N", "Ga", "N", "Al", "N", "Al", "N", "Al", "N", "Al", "N", "Ga", "N", "Ga", "N", "Ga", "N", "Ga", "N", "Al", "N", "Al", "N", "Al", "N", "Al", "N", "Ga", "N", "Ga", "N", "Ga", "N", "Ga", "N", "Al", "Al", "Al", "Al", "N", "N", "N", "N", "N", "N", "N", "N", "Ga", "Ga", "Ga", "Ga", "Al", "Al", "Al", "Al", "N", "N", "N", "N", "N", "N", "N", "N", "Ga", "Ga", "Ga", "Ga", "O", "O", "Al", "Al", "O", "O", "Ru", "Ru", "O", "O", "O", "O", "Ru", "Ru", "O", "O", "O", "O", "Ru", "Ru", "O", "O", "O", "O", "Ru", "Ru", "O", "O", "O", "O", "Ru", "Ru", "O", "O", "O", "O", "Ru", "Ru", "O", "O", "O", "O", "Ru", "Ru", "O", "O", "O", "O", "Ru", "Ru", "O", "O", "O", "O", "Ru", "Ru", "O", "O", "O", "O", "Ru", "Ru"], "cartesian_positions_angstrom": [[6.124, 6.607, -15.117], [2.937, 6.647, -15.122], [4.78, 2.281, -14.974], [1.57, 2.321, -14.886], [4.541, 5.531, -14.819], [1.268, 5.345, -14.691], [1.471, 8.98, -14.591], [5.148, 0.338, -14.549], [4.574, 8.699, -14.51], [2.998, 4.422, -14.292], [0.04, 3.351, -14.134], [1.38, 0.636, -13.988], [3.272, 2.677, -13.557], [3.454, 0.611, -13.192], [4.477, 6.068, -12.898], [4.966, 3.288, -12.832], [6.238, 10.249, -12.83], [1.3, 5.757, -12.652], [5.955, 6.004, -11.856], [3.052, 5.871, -11.656], [3.026, 2.597, -11.44], [3.144, 0.725, -11.383], [3.056, 7.626, -11.196], [6.213, 7.662, -11.201], [6.272, 0.69, -11.187], [0.038, 2.433, -10.926], [4.676, 3.352, -10.684], [4.751, 5.278, -10.547], [1.601, 10.269, -10.504], [4.657, 0.095, -10.478], [1.503, 8.326, -10.483], [4.633, 8.334, -10.475], [1.613, 3.262, -10.438], [1.836, 5.196, -10.322], [4.74, 5.112, -8.656], [4.687, 3.205, -8.664], [1.583, 10.191, -8.566], [4.696, 10.202, -8.561], [1.558, 8.284, -8.57], [1.628, 5.112, -8.526], [4.701, 8.296, -8.567], [1.573, 3.22, -8.542], [6.285, 0.592, -7.736], [0.018, 5.68, -7.731], [6.253, 2.554, -7.761], [3.136, 0.593, -7.7], [3.191, 5.692, -7.694], [3.163, 2.551, -7.723], [6.277, 7.619, -7.709], [3.14, 7.622, -7.7], [3.144, 0.008, -5.88], [3.142, 8.313, -5.896], [3.157, 5.099, -5.884], [3.148, 3.208, -5.898], [0.0, 0.012, -5.895], [-0.002, 8.312, -5.903], [-0.001, 5.095, -5.899], [-0.007, 3.202, -5.918], [1.573, 7.647, -4.994], [1.573, 5.681, -4.994], [1.573, 2.55, -4.994], [1.573, 0.584, -4.994], [4.718, 7.647, -4.994], [4.718, 5.681, -4.994], [4.718, 2.55, -4.994], [4.718, 0.584, -4.994], [4.718, 0.012, -3.178], [4.718, 8.314, -3.178], [4.718, 5.109, -3.178], [4.718, 3.217, -3.178], [1.573, 0.012, -3.178], [1.573, 8.314, -3.178], [1.573, 5.109, -3.178], [1.573, 3.217, -3.178], [3.145, 7.647, -2.27], [3.145, 5.681, -2.27], [3.145, 2.55, -2.27], [3.145, 0.584, -2.27], [0.0, 7.647, -2.27], [0.0, 5.681, -2.27], [0.0, 2.55, -2.27], [0.0, 0.584, -2.27], [0.0, 0.012, -0.454], [0.0, 8.314, -0.454], [0.0, 5.109, -0.454], [0.0, 3.217, -0.454], [3.145, 0.012, -0.454], [3.145, 8.314, -0.454], [3.145, 5.109, -0.454], [3.145, 3.217, -0.454], [4.718, 7.647, 0.454], [4.718, 5.681, 0.454], [4.718, 2.55, 0.454], [4.718, 0.584, 0.454], [1.573, 7.647, 0.454], [1.573, 5.681, 0.454], [1.573, 2.55, 0.454], [1.573, 0.584, 0.454], [1.573, 0.012, 2.27], [1.573, 8.314, 2.27], [1.573, 5.109, 2.27], [1.573, 3.217, 2.27], [4.718, 0.012, 2.27], [4.718, 8.314, 2.27], [4.718, 5.109, 2.27], [4.718, 3.217, 2.27], [0.0, 7.647, 3.178], [0.0, 5.681, 3.178], [0.0, 2.55, 3.178], [0.0, 0.584, 3.178], [3.145, 7.647, 3.178], [3.145, 5.681, 3.178], [3.145, 2.55, 3.178], [3.145, 0.584, 3.178], [3.145, 0.012, 4.994], [3.145, 8.314, 4.994], [3.145, 5.109, 4.994], [3.145, 3.217, 4.994], [0.0, 0.012, 4.994], [0.0, 8.314, 4.994], [0.0, 5.109, 4.994], [0.0, 3.217, 4.994], [1.569, 7.651, 5.899], [1.58, 5.687, 5.895], [1.578, 2.551, 5.902], [1.564, 0.588, 5.899], [4.714, 7.651, 5.899], [4.726, 5.687, 5.895], [4.723, 2.551, 5.902], [4.709, 0.588, 5.899], [1.623, 5.113, 7.708], [4.768, 5.113, 7.708], [4.666, 10.216, 7.717], [1.521, 10.216, 7.717], [1.533, 8.318, 7.721], [4.678, 8.318, 7.72], [4.764, 3.217, 7.724], [1.618, 3.217, 7.724], [0.057, 5.689, 8.605], [3.203, 5.69, 8.605], [3.084, 0.59, 8.621], [6.229, 0.59, 8.621], [6.248, 7.648, 8.616], [3.103, 7.648, 8.616], [3.196, 2.548, 8.629], [0.05, 2.548, 8.629], [0.163, 5.118, 10.427], [3.308, 5.118, 10.427], [2.968, 10.208, 10.454], [6.114, 10.208, 10.454], [6.166, 8.333, 10.451], [3.02, 8.333, 10.451], [3.3, 3.24, 10.459], [0.155, 3.24, 10.459], [4.902, 5.726, 11.262], [1.756, 5.726, 11.262], [4.51, 0.594, 11.285], [1.365, 0.594, 11.285], [1.735, 2.507, 11.303], [4.59, 7.647, 11.289], [4.881, 2.507, 11.303], [1.445, 7.647, 11.289], [2.454, 2.14, 13.052], [5.6, 2.14, 13.052], [1.908, 5.536, 13.136], [5.054, 5.537, 13.136], [4.128, 7.505, 13.146], [0.982, 7.506, 13.146], [0.942, 0.886, 13.365], [4.087, 0.886, 13.365], [0.377, 4.696, 13.457], [3.522, 4.695, 13.457], [2.496, 9.916, 13.708], [5.642, 9.916, 13.708], [2.462, 8.138, 14.419], [5.608, 8.138, 14.419], [2.207, 6.152, 14.923], [5.352, 6.152, 14.924], [0.79, 1.493, 15.227], [3.935, 1.493, 15.226], [0.604, 4.944, 15.499], [3.75, 4.943, 15.498], [0.875, 8.497, 15.543], [4.02, 8.497, 15.542], [2.22, 3.787, 15.81], [5.365, 3.788, 15.81], [5.479, 1.903, 16.381], [2.333, 1.902, 16.382], [5.523, 10.246, 17.001], [2.376, 10.246, 17.004], [0.735, 5.627, 17.263], [3.88, 5.626, 17.265], [0.809, 9.094, 17.4], [3.958, 9.096, 17.398], [0.761, 2.32, 17.536], [3.909, 2.317, 17.534], [5.514, 7.919, 17.789], [2.372, 7.923, 17.791], [5.47, 6.051, 18.404], [2.334, 6.055, 18.404], [5.481, 4.175, 18.979], [2.337, 4.176, 18.975], [0.77, 9.782, 19.216], [3.927, 9.788, 19.212], [0.771, 3.015, 19.361], [3.911, 3.012, 19.357], [0.752, 6.425, 19.534], [3.904, 6.437, 19.564], [5.488, 1.86, 19.762], [2.343, 1.853, 19.754], [5.49, 10.208, 20.364], [2.349, 10.191, 20.347], [5.505, 8.337, 20.93], [2.369, 8.321, 20.919], [0.775, 3.648, 21.21], [3.91, 3.666, 21.202], [0.762, 7.181, 21.294], [3.965, 7.178, 21.344], [0.784, 0.41, 21.508], [3.895, 0.387, 21.522], [5.501, 5.959, 21.774], [2.346, 6.01, 21.83], [5.497, 4.019, 22.348], [2.363, 4.018, 22.397]]}, "structure_relaxed_in_r2scan": {"lattice_angstrom": [[6.291, 0.0, 0.0], [0.0, 10.195, 0.0], [2.435, -4.435, 38.002]], "species": ["O", "O", "O", "O", "Ru", "Ru", "O", "Ru", "O", "O", "Ru", "Ru", "Ru", "O", "O", "O", "O", "O", "Al", "Al", "N", "Al", "O", "O", "Al", "O", "Ga", "N", "N", "N", "Ga", "Ga", "Ga", "O", "Al", "N", "Al", "Al", "N", "Al", "N", "N", "N", "N", "Ga", "N", "N", "Ga", "Ga", "Ga", "Al", "N", "Al", "N", "Al", "N", "Al", "N", "Ga", "N", "Ga", "N", "Ga", "N", "Ga", "N", "Al", "N", "Al", "N", "Al", "N", "Al", "N", "Ga", "N", "Ga", "N", "Ga", "N", "Ga", "N", "Al", "N", "Al", "N", "Al", "N", "Al", "N", "Ga", "N", "Ga", "N", "Ga", "N", "Ga", "N", "Al", "N", "Al", "N", "Al", "N", "Al", "N", "Ga", "N", "Ga", "N", "Ga", "N", "Ga", "N", "Al", "N", "Al", "N", "Al", "N", "Al", "N", "Ga", "N", "Ga", "N", "Ga", "N", "Ga", "N", "Al", "Al", "Al", "Al", "N", "N", "N", "N", "N", "N", "N", "N", "Ga", "Ga", "Ga", "Ga", "Al", "Al", "Al", "Al", "N", "N", "N", "N", "N", "N", "N", "N", "Ga", "Ga", "Ga", "Ga", "O", "O", "Al", "Al", "O", "O", "Ru", "Ru", "O", "O", "O", "O", "Ru", "Ru", "O", "O", "O", "O", "Ru", "Ru", "O", "O", "O", "O", "Ru", "Ru", "O", "O", "O", "O", "Ru", "Ru", "O", "O", "O", "O", "Ru", "Ru", "O", "O", "O", "O", "Ru", "Ru", "O", "O", "O", "O", "Ru", "Ru", "O", "O", "O", "O", "Ru", "Ru", "O", "O", "O", "O", "Ru", "Ru"], "cartesian_positions_angstrom": [[6.124, 6.616, -15.128], [2.972, 6.551, -15.121], [4.81, 2.378, -14.692], [1.512, 2.392, -14.55], [4.592, 5.474, -14.773], [1.273, 5.395, -14.777], [1.472, 8.639, -14.439], [4.733, 0.369, -14.462], [4.571, 8.632, -14.432], [2.995, 4.411, -14.345], [0.048, 3.528, -13.8], [1.496, 0.377, -14.423], [3.185, 2.826, -13.426], [3.142, 0.616, -13.165], [4.367, 6.085, -12.826], [4.89, 3.542, -12.634], [6.253, 10.663, -13.111], [0.942, 5.237, -12.715], [5.848, 5.927, -11.85], [3.218, 5.832, -11.443], [3.047, 2.542, -11.343], [3.092, 0.686, -11.367], [3.052, 7.592, -11.141], [6.228, 7.595, -11.26], [6.264, 0.699, -11.364], [0.041, 2.403, -10.889], [4.69, 3.325, -10.617], [4.769, 5.28, -10.443], [1.536, 10.221, -10.563], [4.673, 0.068, -10.57], [1.481, 8.291, -10.501], [4.662, 8.319, -10.518], [1.602, 3.262, -10.438], [1.868, 5.208, -10.329], [4.748, 5.103, -8.59], [4.692, 3.203, -8.617], [1.556, 10.182, -8.609], [4.704, 10.207, -8.616], [1.553, 8.278, -8.586], [1.634, 5.125, -8.521], [4.712, 8.304, -8.601], [1.569, 3.242, -8.537], [6.28, 0.587, -7.745], [0.03, 5.686, -7.708], [6.263, 2.548, -7.747], [3.127, 0.585, -7.743], [3.191, 5.7, -7.674], [3.152, 2.548, -7.718], [6.274, 7.627, -7.71], [3.146, 7.637, -7.715], [3.143, 0.009, -5.899], [3.144, 8.314, -5.906], [3.154, 5.099, -5.876], [3.146, 3.205, -5.896], [-0.002, 0.01, -5.902], [-0.004, 8.311, -5.904], [0.003, 5.094, -5.89], [-0.004, 3.201, -5.911], [1.573, 7.647, -4.994], [1.573, 5.681, -4.994], [1.573, 2.55, -4.994], [1.573, 0.584, -4.994], [4.718, 7.647, -4.994], [4.718, 5.681, -4.994], [4.718, 2.55, -4.994], [4.718, 0.584, -4.994], [4.718, 0.012, -3.178], [4.718, 8.314, -3.178], [4.718, 5.109, -3.178], [4.718, 3.217, -3.178], [1.573, 0.012, -3.178], [1.573, 8.314, -3.178], [1.573, 5.109, -3.178], [1.573, 3.217, -3.178], [3.145, 7.647, -2.27], [3.145, 5.681, -2.27], [3.145, 2.55, -2.27], [3.145, 0.584, -2.27], [0.0, 7.647, -2.27], [0.0, 5.681, -2.27], [0.0, 2.55, -2.27], [0.0, 0.584, -2.27], [0.0, 0.012, -0.454], [0.0, 8.314, -0.454], [0.0, 5.109, -0.454], [0.0, 3.217, -0.454], [3.145, 0.012, -0.454], [3.145, 8.314, -0.454], [3.145, 5.109, -0.454], [3.145, 3.217, -0.454], [4.718, 7.647, 0.454], [4.718, 5.681, 0.454], [4.718, 2.55, 0.454], [4.718, 0.584, 0.454], [1.573, 7.647, 0.454], [1.573, 5.681, 0.454], [1.573, 2.55, 0.454], [1.573, 0.584, 0.454], [1.573, 0.012, 2.27], [1.573, 8.314, 2.27], [1.573, 5.109, 2.27], [1.573, 3.217, 2.27], [4.718, 0.012, 2.27], [4.718, 8.314, 2.27], [4.718, 5.109, 2.27], [4.718, 3.217, 2.27], [0.0, 7.647, 3.178], [0.0, 5.681, 3.178], [0.0, 2.55, 3.178], [0.0, 0.584, 3.178], [3.145, 7.647, 3.178], [3.145, 5.681, 3.178], [3.145, 2.55, 3.178], [3.145, 0.584, 3.178], [3.145, 0.012, 4.994], [3.145, 8.314, 4.994], [3.145, 5.109, 4.994], [3.145, 3.217, 4.994], [0.0, 0.012, 4.994], [0.0, 8.314, 4.994], [0.0, 5.109, 4.994], [0.0, 3.217, 4.994], [1.568, 7.649, 5.904], [1.58, 5.688, 5.894], [1.578, 2.55, 5.906], [1.564, 0.59, 5.892], [4.714, 7.649, 5.904], [4.726, 5.688, 5.894], [4.723, 2.55, 5.906], [4.709, 0.589, 5.893], [1.621, 5.113, 7.713], [4.766, 5.113, 7.713], [4.666, 10.215, 7.713], [1.52, 10.215, 7.713], [1.532, 8.317, 7.719], [4.678, 8.317, 7.719], [4.765, 3.218, 7.721], [1.62, 3.218, 7.721], [0.056, 5.692, 8.609], [3.202, 5.692, 8.609], [3.083, 0.592, 8.605], [6.229, 0.592, 8.605], [6.248, 7.646, 8.62], [3.103, 7.646, 8.62], [3.196, 2.548, 8.631], [0.051, 2.548, 8.63], [0.162, 5.118, 10.436], [3.307, 5.118, 10.436], [2.972, 10.207, 10.442], [6.118, 10.207, 10.441], [6.162, 8.327, 10.448], [3.017, 8.327, 10.449], [3.309, 3.243, 10.455], [0.163, 3.243, 10.454], [4.902, 5.723, 11.279], [1.756, 5.723, 11.28], [4.516, 0.594, 11.25], [1.371, 0.594, 11.25], [1.745, 2.505, 11.301], [4.585, 7.65, 11.296], [4.891, 2.505, 11.3], [1.44, 7.65, 11.296], [2.46, 2.143, 13.045], [5.606, 2.142, 13.044], [1.917, 5.559, 13.167], [5.062, 5.56, 13.166], [4.134, 7.53, 13.15], [0.988, 7.528, 13.151], [0.939, 0.886, 13.35], [4.085, 0.888, 13.35], [0.39, 4.748, 13.525], [3.535, 4.746, 13.526], [2.516, 9.924, 13.689], [5.66, 9.923, 13.69], [2.479, 8.162, 14.419], [5.624, 8.162, 14.419], [2.204, 6.195, 14.962], [5.35, 6.195, 14.962], [0.79, 1.526, 15.189], [3.935, 1.526, 15.188], [0.601, 5.0, 15.568], [3.745, 5.002, 15.569], [0.878, 8.536, 15.534], [4.023, 8.534, 15.536], [2.222, 3.837, 15.869], [5.367, 3.838, 15.869], [5.482, 1.942, 16.326], [2.338, 1.936, 16.327], [5.528, 10.292, 16.946], [2.382, 10.291, 16.946], [0.744, 5.733, 17.308], [3.889, 5.734, 17.31], [0.815, 9.134, 17.359], [3.963, 9.134, 17.362], [0.761, 2.348, 17.491], [3.904, 2.348, 17.491], [5.525, 7.984, 17.803], [2.38, 7.985, 17.804], [5.48, 6.153, 18.457], [2.334, 6.154, 18.46], [5.473, 4.256, 18.929], [2.329, 4.259, 18.937], [0.773, 9.839, 19.156], [3.928, 9.846, 19.155], [0.757, 3.085, 19.277], [3.902, 3.083, 19.28], [0.764, 6.536, 19.637], [3.92, 6.543, 19.652], [5.477, 1.914, 19.675], [2.328, 1.909, 19.668], [5.496, 10.286, 20.287], [2.345, 10.276, 20.276], [5.509, 8.447, 20.98], [2.373, 8.432, 20.948], [0.739, 3.674, 21.125], [3.876, 3.674, 21.134], [0.789, 7.335, 21.389], [3.951, 7.326, 21.409], [0.777, 0.455, 21.419], [3.894, 0.49, 21.39], [5.514, 5.949, 22.156], [2.384, 6.003, 22.037], [5.454, 3.853, 22.316], [2.305, 3.961, 22.325]]}}], "notes_on_the_results": {"notes": ["in all of its cells the two crystals have mixed, so the interface isn't abrupt: the barrier there is that of the mixed layer found, and not of the contact's own crystal and face, and the interface energy includes the heat of that reaction, as far as this thin cell and short search let it go", "the search could add or remove atoms at the chemical potentials given, as if from a reservoir, and the interface energy includes what that gained; had the two crystals been their only source, with pure elements left over or the alloy's proportions shifted, the same cells would give 0.79 J/m², or less if those elements reacted in turn"]}, "run_times": ["structure search with the learned potential PET-MAD, 5 runs (162 to 232 atoms): 728 to 1,013 s each on 16 vCPUs (AMD EPYC, Intel Xeon).", "r²SCAN relaxation in our DFT code, 4 runs (162 to 232 atoms): 359 to 2,086 s each on 16 vCPUs (Intel Xeon).", "r²SCAN single point in our DFT code (162 atoms): 946 s on 16 vCPUs (Intel Xeon).", "r²SCAN single point in our DFT code, 3 runs (166 to 232 atoms): 352 to 442 s each on 16 vCPUs (AMD EPYC, Intel Xeon)."]}